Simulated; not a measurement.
{"material": "amorphous In₆₀Zn₄₀ oxide", "nominal_atomic_percent": {"In": 26.09, "O": 56.52, "Zn": 17.39}, "how_its_cells_were_made": "The learned potential PET-MAD-S 1.6 cooled 6 melts of about 100 atoms (starting temperature 3200 to 3500 K) at 70 to 76 K/ps, with its pressure corrected to DFT's, to 45% of their starting temperature, and then to 300 K in a few ps. VASP, in r²SCAN+rVV10 without spin, then relaxed each glass's atoms and volume at 0 K. Springs kept the hot anions from pairing. So fast a quench leaves more disorder than a real glass has, and the composition may really crystallise or unmix.", "cell": "Number 1 of 6. One cell's values scatter about the glass's.", "atoms_in_the_cell": {"In": 26, "O": 56, "Zn": 17}, "structure": {"method": "A learned potential's quench, last relaxed in r²SCAN+rVV10 by our DFT code.", "cubic_cell_side_angstrom": 10.888, "positions_angstrom": {"In": [[7.27, 9.99, 9.22], [5.51, 4.18, 6.49], [10.46, 5.0, 0.16], [9.43, 9.7, 6.61], [3.14, 7.18, 6.48], [4.39, 8.28, 2.93], [10.17, 3.34, 2.77], [1.14, 8.43, 0.57], [1.58, 9.44, 8.04], [2.49, 2.89, 0.66], [3.23, 4.91, 9.03], [10.52, 1.25, 9.26], [9.64, 7.74, 2.94], [0.69, 1.22, 5.61], [7.99, 2.26, 0.38], [0.07, 4.51, 8.07], [7.23, 1.0, 6.67], [1.5, 5.96, 2.65], [5.35, 0.21, 1.36], [1.27, 0.27, 2.48], [3.87, 10.87, 5.07], [7.96, 4.47, 8.61], [8.85, 10.2, 1.06], [10.3, 6.86, 6.03], [8.52, 4.12, 5.31], [7.1, 7.53, 6.39]], "O": [[0.42, 7.14, 4.03], [8.98, 3.9, 1.18], [6.22, 2.45, 1.68], [7.37, 9.84, 6.24], [2.72, 7.3, 1.5], [3.61, 6.85, 8.55], [2.1, 10.22, 0.92], [3.02, 7.56, 4.38], [10.87, 6.76, 1.29], [5.01, 6.18, 2.67], [5.93, 0.83, 4.96], [0.96, 0.54, 7.67], [7.11, 0.29, 0.11], [10.39, 4.6, 4.39], [3.2, 9.71, 9.24], [7.02, 5.57, 5.19], [1.7, 10.53, 4.43], [0.92, 4.1, 1.55], [8.93, 7.85, 7.54], [8.26, 2.68, 3.84], [3.82, 4.43, 0.17], [2.41, 4.55, 3.86], [5.91, 6.11, 10.82], [4.4, 10.38, 3.14], [1.21, 6.01, 6.75], [1.68, 1.91, 9.83], [6.13, 8.49, 8.28], [6.44, 5.67, 7.8], [2.69, 1.85, 2.43], [7.86, 10.56, 2.89], [6.73, 3.27, 9.89], [7.3, 3.07, 6.85], [10.82, 1.52, 3.5], [9.8, 1.06, 0.38], [9.36, 5.8, 9.54], [8.9, 7.99, 4.93], [1.28, 4.84, 9.68], [3.94, 5.38, 6.08], [9.33, 5.12, 6.92], [5.85, 0.49, 8.25], [4.08, 3.2, 8.13], [0.47, 8.79, 6.41], [7.95, 6.99, 2.17], [5.02, 3.49, 4.49], [5.95, 8.13, 4.57], [9.65, 3.14, 9.12], [8.91, 0.09, 8.36], [0.92, 3.12, 6.72], [0.33, 8.67, 9.57], [2.86, 1.69, 5.7], [5.47, 8.92, 1.18], [9.5, 0.74, 5.75], [10.57, 9.45, 2.04], [4.25, 1.41, 10.88], [8.28, 8.68, 10.58], [3.45, 9.36, 6.55]], "Zn": [[5.53, 6.85, 9.07], [8.96, 0.83, 3.9], [2.41, 2.15, 7.72], [1.29, 4.53, 5.4], [6.76, 6.53, 3.56], [5.25, 2.03, 9.31], [9.53, 7.7, 9.37], [4.66, 9.76, 8.03], [3.27, 2.74, 4.02], [6.74, 9.88, 4.33], [1.43, 8.68, 4.6], [5.75, 4.09, 0.55], [4.21, 6.32, 0.84], [6.89, 7.65, 0.72], [6.31, 2.36, 3.62], [4.21, 5.35, 4.16], [2.77, 0.3, 10.29]]}}, "density": {"method": "The volume that VASP's r²SCAN+rVV10 gave after the learned potential's quench.", "known_error": "It was 4% from the measured density (root mean square) in 45 oxide glasses and dense films.", "g_per_cm3": 6.42}, "thermal_conductivity": {"method": "Calculated by the harmonic theory of Allen and Feldman, in r²SCAN+rVV10 without spin, by our plane-wave PAW DFT code. That relaxed the cell's atoms again at its volume, to 0.003 eV/Å, and found its force constants by perturbation theory, at 500 eV and Γ. They were interpolated to 4×4×4 wavevectors, with the long-ranged forces of the Born charges. A mode's diffusivity sums its couplings to the others by the heat flux, and we gave that sum's delta function a Gaussian's standard deviation of 0.97 meV, which is four spacings of the lower half of the modes. The modes have Bose–Einstein statistics, and the structure is frozen at every temperature. Anharmonicity, the long free paths of sound waves, any electrons' heat and a film's interfaces are left out.", "known_error": "It usually reads low, and it failed its check on films. For about 55 bulk oxide glasses at room temperature, it gave a median 0.8 of the measured value, and 0.65 to 1.1 for eight in ten. About a quarter of those were measured as diffusivities, which we multiplied by our own heat capacities. For 19 oxide and nitride films the median was 0.8 too, but that range was 0.5 to 1.6, and it predicted the changes between one laboratory's films no better than assuming none. In–Zn and In–Ga–Zn oxides read 0.45 to 0.75, and no oxide of Hf or Zr could be checked. Other temperatures are nearly unchecked, and the cold values can be much lower still, as Si₃N₄'s was at 100 K.", "at_300_k_w_per_m_k": 0.746, "along_x_y_and_z_at_300_k_w_per_m_k": [0.748, 0.786, 0.704], "by_temperature_w_per_m_k": {"100 K": 0.441, "150 K": 0.565, "200 K": 0.65, "250 K": 0.707, "300 K": 0.746, "400 K": 0.793, "500 K": 0.818, "600 K": 0.832}}, "dielectric_response": {"method": "Perturbation theory in r²SCAN+rVV10 by our DFT code, on a shifted 2×2×2 mesh, with the ions' part from the harmonic modes at Γ. One soft mode can dominate that part in a cell.", "known_error": "These weren't themselves checked against measurements. In 356 oxide cells both constants were a median 2% above those of a method in VASP, whose static constant erred by about 25% against measured oxides. That one was 1.6 to 1.8 times too high for five of nine films with much La or Zr, and only 0.4 to 0.6 of the four highest measured constants, those of Nb₂O₅, SrTa₂O₆, LaLuO₃ and a bismuth borate.", "electronic_dielectric_constant": 4.64, "static_dielectric_constant": 15.8, "mean_born_charges_e": {"In": 3.2, "O": -2.13, "Zn": 2.11}}, "run_times": ["r²SCAN+rVV10 relaxation, perturbation theory with a field and Allen–Feldman sums in our DFT code (99 atoms): 683 s on 16 vCPUs (AMD EPYC)."]}